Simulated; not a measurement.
{"film": "IrAl", "face": "IrAl(110)", "precursor": "Ir(Me-amd)(CO)2", "co_reactants": ["AlH(CH3)2"], "abbreviations": {"HMe-amd": "N,N'-dimethylacetamidine, C4H10N2", "Me-amd": "N,N'-dimethylacetamidinate, C4H9N2"}, "about": "A calculated cycle of thermal atomic layer deposition (ALD), in growth on one face of the film itself, so it says nothing of nucleation on another material. Its values are calculated, and use a measurement only where they say so. The precursor and the process may never have been tried, and volatility wasn't calculated. * marks an adsorbed species, (g) a gas and (s) a solid. Formulas show which atoms are joined, and no multiple bonds.", "caveat": "In rev-vdW-DF2's tests of this slab with Cl, CO and an adatom, a finer k-mesh than the energies' moved an energy of adsorption by up to 0.04 eV (2.2%), a wider cell (where the site was the same) by 0.02 eV (1.0%), and more held layers by 0.08 eV (4.1%), where the percentages are of those energies' mean size.", "series": ["Thermal ALD on IrAl(110) with AlH(CH3)2, in which the metal's precursor changes", "Thermal ALD on IrAl(110) from Ir(Me-amd)(CO)2, in which the co-reactant changes", "Thermal ALD from Ir(Me-amd)(CO)2 and AlH(CH3)2, in which the film or its face changes"], "conditions": "Ir(Me-amd)(CO)2 at 10 Pa for 2 s, then AlH(CH3)2 at 100 Pa for 10 s, each followed by 5 s in vacuum. Single AlH(CH3)2 units are in equilibrium with larger molecules, which are taken to land as such units with no barrier.", "method": {"slab": "The slab was cut from the crystal at rev-vdW-DF2's lattice (a = 3.006 Å), and is 6.5 Å thick, with its lowest 50% of atoms held and Al and Ir outermost. In rev-vdW-DF2 it had the lowest surface energy, by only 1 to 3%, of 8 endings of 5 low-index faces that aren't polar, each in its smallest cell, at chemical potentials midway between those of the film's equilibria with its two neighbouring solids.", "dft": "Plane-wave PAW DFT in our DFT code. Each adsorbed fragment and each step was calculated alone on a slab about 11 to 14 Å wide. Learned potentials proposed poses and paths, and rev-vdW-DF2 gave the structures and the adsorbates' harmonic vibrations. r²SCAN+rVV10, optB88-vdW and RPBE are single points on those. optB88-vdW is close kin to rev-vdW-DF2, so their agreement shows little. RPBE has no dispersion, and can leave a molecule unbound on those structures, which acts as a false barrier to its landing, so its kinetics means little for bulky precursors.", "network": "The steps were listed by rule: the loss of each ligand, the scissions of small fragments, chosen transfers of H and of ligands, and the ways to volatile products. A step outside that list may be faster. A metal complex or silane that any of our cycles doses is taken only in the pose in which it lands, even where a step makes it on the face. Some have a form that is lower by 0.2 to about 2 eV, so such a step can be far too slow. A larger ligand breaks down only by the one or two routes that a rough search with the learned potential PET-MAD found easiest, and takes H in one order. That choice matters: for one Ru precursor, adding other cycles' carbon fragments cut the growth 7 to 600 times, and the precursor's own deposition thousands of times. The co-reactant by itself runs on all this cycle's steps, which depend on the precursor's ligands, so its own deposit, and whether growth counts as self-limited, can differ greatly between cycles on one face.", "rates": "Harmonic transition-state theory, on the adsorbates' own modes less a saddle's lowest, with those under 50 cm⁻¹ raised to that, and ideal gases with their full entropy. There's no tunnelling, and equivalent paths count once. Diffusion and a molecule's landing in its adsorbed state are assumed to have no barrier. An atom joins or leaves a solid, with no barrier, as a bare adatom. On a flat face a lone one usually lies well above the solid, so the last ligand may leave more easily at a real step or island. A metal atom can also do so with one of the face's O, as at a kink, and in a further run with one halogen. Either can give etching, which may or may not be real. Where DFT's layers of a compound film's own elements, or of Al or Zn, gather into islands, atoms also pass straight between those and the solids, which can speed etching as well as growth, though a step's values are a lone adatom's. Other atoms first have to leave theirs.", "simulation": "Our own mean-field rate equations, with 15 sites a nm² and nothing fitted to measurements, ran from the clean face for up to 100 cycles. Residues can go on building up for thousands, so even a growth that isn't marked as still changing may later fall, or stop. By-products never return, one with a metal, Si or B but no C or H leaves no faster than its vapour pressure in that functional allows (where it isn't also a reactant, and the calculated solids and 100 Pa of O2 can make it up; RPBE's is often many powers of ten above the others', and can give false etching), and the face keeps its structure. In a cycle, residues stay on top and block the face, and a solid that their chemical potentials favour is only noted. The precursor was also run by itself, on the steps that all its cycles on this face share, and once more with its metal's carbides, nitrides, oxides and phosphides free to grow and one atomic layer of the film within reach. Any carbon of its own can also become graphite, with no barrier, in a third such run, and in no other. In those three its own O, and its N except on a nitride, are crowded as its other fragments are. No other solid has a surface of its own, so the model can miss the growth of an oxide that ends a real window. The cycles ended sooner only where they repeated exactly, or were very slow to integrate. Any others are marked as still changing if their deposit varied by over 5% plus 0.005 atoms a nm² in the last 30, unless they swing. A swing's mean can depend on the time steps. The metal and each calculated compound of the film's two elements can grow, with no barrier to nucleation or to mixing, though a bare metal atom reaches a compound only through its pure solid, and one atomic layer of the earlier film can react in each cycle, or in the whole of a reactant's run by itself. Many windows rest on that depth. Bare foreign adatoms that are under 1e-20 a site name no solid, unless the face also holds islands of them, or bare carbon chains.", "crowding": "A fragment's binding weakens as in DFT's layers of it, or of one with the same two or more atoms other than H, and steeply beyond the densest, which a small cell can make too sharp for a large ligand. Any other, and NH3, is raised by the layer's spreading pressure times its van der Waals footprint, and if it's volatile by at most its binding. Any attraction in DFT's layers is left out, unless single atoms gather into islands. A gas with a calculated vapour pressure counts as volatile above 1e-4 Pa, a sharp switch that can itself start or stop the growth. Only this cycle's own layers lend their curves, so another cycle on this face may crowd the same fragment differently. A molecule that may lie on top of the layer takes almost no room, so one that evaporates slowly can pile up past a layer. A metal complex's saddle is raised as its reactants are, and any other by the mean of its two sides. There are no hydrogen bonds between unlike species, so NH3 and H2O are hindered too much. In 5678 of our rev-vdW-DF2 calculations of a fragment or a saddle in a layer of another, made after this rule was chosen, the mean rise was 0.52 eV, and 0.80 eV by this rule, whose mean error was 0.50 eV (77% of the rises' mean size). 40% of those layers were of O, CO, Cl or F, and 75% on pure metals. A full layer can jam, since a step's products need their whole size in it, which can give a false lack of growth. Growth can be very sensitive to those sizes: making one residue 7% smaller cut one cycle's a hundredfold, and giving fragments that differ only in H their own sizes, in place of one, moved some onsets by over 200 K, in several functionals alike. The model also assumes that H crowds only H, that bare metal atoms crowd only each other, that a co-reactant's own O, N, halogen, Si, B, Al or Zn species crowd only each other (but for O beside a halide or oxide precursor), and that all the rest crowd each other. In DFT's layers those groups do crowd each other. The assumption stands in for a real layer's defects and for reactions on top of it, so the groups' amounts can add up to more than a real face holds. One further run has a single group. Where a layer was calculated in two cells, and its lone fragment binds more strongly in the wider one than in the narrower, that gain is left out, as is any smaller repulsion."}, "checks_against_measurements": ["This model missed our pass mark against published processes (70% of each outcome right, and temperatures within 50 K, better than guessing their median and 75% in order). So did an earlier version, whose cases guided its changes. It ran at its own doses, on flat faces, and is fitted to no case, but wasn't built blind to any. Growth counted, self-limited or not, at any temperature that the paper tried, unless one foreign solid stayed favoured. The figures are rev-vdW-DF2's. Its new cases are too few for a pass. Of 6 processes that grew the metal, it grew it in 3, but all of those are just old cases with one more dose. In 6 that grew an oxide or a nitride, it grew no metal, but nothing else either. For 7 precursors, its temperatures of decomposition were a mean 219 K from the published ones (42% of the absolute temperature; +162 K with its sign), or 120 K (23%; +40 K) if their carbon can become graphite, against 85 K for guessing their median. Many of the published ones are only upper bounds, and one is disputed. On the old cases, which are no test of the changes, it grew the metal in 19 of the 24 that did (RPBE in 4, and rev-vdW-DF2 in 2 if every adsorbate crowds every other), and wrongly in 3 of the 11 that didn't. It was off by 78 K (16%; +58 K) in 18 lowest reported temperatures of growth, against 47 K for guessing, and by 267 K (50%; +255 K) in 8 of decomposition, or 126 K (24%; +37 K) with graphite, against 86 K. Temperatures outside 50 to 650 °C count as those ends, and without graphite 9 of the 15 precursors didn't decompose below 650 °C. Most of the processes that grew the metal burn the ligands of Ru, Rh or Ir, and none confirms the model's growth from a chloride, or of a silicide or an aluminide.", "Against the tabulated enthalpies of 26 whole reactions of 12 precursors (halides, carbonyls and RuO₄), for each molecule of precursor, the mean absolute error was 1.57 eV (47% of the mean size) in rev-vdW-DF2, 1.59 (47%) in r²SCAN+rVV10, 1.94 (57%) in optB88-vdW and 1.76 (52%) in RPBE. Every one was too far uphill in every method, so the methods' spread doesn't show this error. VASP repeated three of them in all but RPBE, and was a further 0.05 to 0.36 eV uphill (2% to 13% of the error). In rev-vdW-DF2, 93 differences between them of over 0.3 eV (5.1 on average) were 15% off, and 95% had the right sign. So rev-vdW-DF2 missed our pass mark (0.5 eV and 15%). For 3 that burn two precursors' ligands, the mean absolute error was 5.53 eV (8.9% of the mean size) in rev-vdW-DF2, 4.46 (7.1%) in r²SCAN+rVV10, 5.67 (9.1%) in optB88-vdW and 4.88 (7.8%) in RPBE. So rev-vdW-DF2 missed our pass mark (the same).", "Against 15 barriers of small molecules on Ru, Rh, Ir and NiAl, derived from measurements (three are those of functionals that match molecular beams, one of them RPBE), the mean absolute error was 0.41 eV (46% of the mean size) in rev-vdW-DF2, 0.50 (55%) in r²SCAN+rVV10, 0.35 (39%) in optB88-vdW and 0.16 (18%) in RPBE. On average rev-vdW-DF2 put the 7 from the gas 0.56 eV (77%) too low, the 5 splittings on the surface 0.29 eV (31%) too low and the 3 recombinations 0.28 eV (22%) too high. In rev-vdW-DF2, 29 differences between them of over 0.2 eV (0.87 on average) were 58% off, and 86% had the right sign. So rev-vdW-DF2 missed our pass mark (0.2 eV and 25%, with differences under 50% off and 85% right in sign). RPBE met it. Trends between faces are barely tested. No measured case had a halogen, a precursor or a large ligand, or was on Mo or a silicide.", "Against 9 binding energies of H, O and small molecules on Ru, Rh and Ir, derived from measurements, the mean absolute error was 0.33 eV (29% of the mean size) in rev-vdW-DF2, 0.49 (43%) in r²SCAN+rVV10, 0.33 (29%) in optB88-vdW and 0.29 (25%) in RPBE. In rev-vdW-DF2, all of them were too strong. RPBE's error is mostly that of NH₃ and two alkanes, which it binds too weakly or not at all. In rev-vdW-DF2, 7 differences between them of over 0.2 eV (0.61 on average) were 25% off, and 100% had the right sign. So rev-vdW-DF2 missed our pass mark (0.2 eV and 25%, with differences under 50% off and 85% right in sign). Trends between faces are barely tested. No measured case had a halogen, a precursor or a large ligand, or was on Mo or a compound."], "this_network": {"fragments": 82, "steps": {"with a saddle": 131, "with no saddle on their lowest proposed path": 1, "with an estimated top": 2}, "layers": 20}, "how_steps_are_given": "Each functional's list is the reaction energy and the barrier (electronic, in eV), and log10 of the rate constant per second at 200, 300 and 400 °C. All are for the bare face, and count from reactants that lie apart, so crowding changes them. A rate is the constant times each reactant's coverage, and a landing's is for one site at its dose's pressure. The bonds and the prefactor are rev-vdW-DF2's, and the prefactor goes with the electronic barrier at 300 °C. The lists of fastest steps rank only scissions, chosen transfers and desorption, and not additions or most other reverse steps, which may be faster.", "cycle": {"simulation": "rev-vdW-DF2's at 125 °C", "outcome": "unlimited growth, off the film's composition, with solid C favoured", "its last cycle's balance for each Ir atom, to two figures, without traces but with side reactions, which an endless supply of gas can make huge": "Ir(Me-amd)(CO)2(g) → Ir(s) + 0.99 CH3NC(CH3)NCH2(g) + 2 CO(g) + 0.51 H2(g)", "doubt": "For its gases to leave at 125 °C, the model's crowding has to weaken their binding: CH3NC(CH3)NCH2's by at least 1.2 eV. On a real face they may stay, or react in another way.", "route": "One closed route along that cycle's net flows, for one unit of Ir. Others run beside it, so its net reaction needn't be the balance. On balance this route takes up no AlH(CH3)2.", "net": {"reaction": "Ir(Me-amd)(CO)2(g) → Ir(s) + CH3NC(CH3)NCH2(g) + 2 CO(g) + 1/2 H2(g)", "electronic energy, and free energy at 200, 300 and 400 °C with each gas at 1 bar, in eV": {"rev-vdW-DF2": [2.55, 0.64, 0.3, -0.04], "r²SCAN+rVV10": [2.72, 0.8, 0.46, 0.12], "optB88-vdW": [2.55, 0.63, 0.29, -0.05], "RPBE": [2.53, 0.61, 0.27, -0.07]}, "agreement": "The functionals agree on the sign at 300 °C, where they differ by up to 0.19 eV, or 58% of its mean size.", "by_other_methods": {"about": "Enthalpy at 298 K, partly from measurement. The gases and the solid's free atoms are in each method, in Gaussians, with rev-vdW-DF2's vibrations. The atoms condense by their elements' measured enthalpies of sublimation (CRC Handbook, 2000), and a compound forms from its elements in rev-vdW-DF2. It has no spin–orbit coupling, whose lowering of a heavy atom would put deposition further downhill. No rate or simulation uses it. Against the tabulated enthalpies of 12 reductions of gaseous halides and oxides by H₂, the mean absolute error was 0.46 eV (20% of the mean size) in ωB97M-V, 0.55 (23%) in ωB97M(2) and 0.35 (15%) in CCSD(T). So ωB97M-V missed our pass mark (0.5 eV and 15%). On the 26 reactions by which the slabs' methods were checked, the mean absolute error was 0.72 eV (21% of the mean size) in ωB97M-V, 0.85 (25%) in ωB97M(2) and 0.32 (9.4%) in CCSD(T). On the 3 that burn ligands, the mean absolute error was 1.68 eV (2.7% of the mean size) in ωB97M-V, 1.68 (2.7%) in ωB97M(2) and 0.32 (2.1%) in CCSD(T) (on the 1 that gave a value). No scored case had Rh or Ir.", "enthalpy_at_25_°C_eV": {"CCSD(T)": 2.01, "ωB97M-V": 1.7, "ωB97M(2)": 2.52}}}, "doses": [{"dose": "Ir(Me-amd)(CO)2", "sum": "Ir(Me-amd)(CO)2(g) → Ir(s) + CH3NC(CH3)NCH2(g) + 2 CO(g) + 1/2 H2(g)", "steps": [{"step": "Ir(Me-amd)(CO)2(g) → Ir(Me-amd)(CO)2*", "rev-vdW-DF2": [-3.05, 0.0, 3.6, 3.6, 3.6], "r²SCAN+rVV10": [-3.48, 0.0, 3.6, 3.6, 3.6], "optB88-vdW": [-3.04, 0.0, 3.6, 3.6, 3.6], "RPBE": [-0.93, 0.0, 3.6, 3.2, 2.2]}, {"step": "Ir(Me-amd)(CO)2* → Ir(CH3NC(CH3)NCH2)(CO)2* + H*", "rev-vdW-DF2": [-0.12, 0.65, 8.5, 9.4, 10.1], "r²SCAN+rVV10": [-0.2, 0.59, 9.2, 10.0, 10.6], "optB88-vdW": [0.03, 0.8, 6.9, 8.2, 9.0], "RPBE": [-0.15, 0.54, 9.7, 10.4, 11.0], "bonds_at_the_saddle": "C–H 1.79 Å", "log10_prefactor": 15.2}, {"step": "Ir(CH3NC(CH3)NCH2)(CO)2* → Ir(CO)2* + CH3NC(CH3)NCH2*", "rev-vdW-DF2": [-0.66, 0.48, 7.3, 8.2, 8.8], "r²SCAN+rVV10": [-0.68, 0.56, 6.5, 7.5, 8.2], "optB88-vdW": [-0.78, 0.45, 7.7, 8.5, 9.1], "RPBE": [-0.76, 0.68, 5.2, 6.5, 7.4], "bonds_at_the_saddle": "Ir–N 2.79 Å", "log10_prefactor": 12.4}, {"step": "CH3NC(CH3)NCH2* → CH3NC(CH3)NCH2(g)", "rev-vdW-DF2": [2.9, 2.9, -10.4, -5.2, -1.6], "r²SCAN+rVV10": [3.21, 3.21, -13.7, -7.9, -3.9], "optB88-vdW": [2.87, 2.87, -10.2, -5.0, -1.4], "RPBE": [1.44, 1.44, 5.1, 7.6, 9.3], "log10_prefactor": 20.3}, {"step": "Ir(CO)2* → Ir(CO)* + CO*", "rev-vdW-DF2": [0.03, 0.57, 6.6, 7.6, 8.3], "r²SCAN+rVV10": [0.0, 0.54, 6.9, 7.8, 8.5], "optB88-vdW": [0.04, 0.63, 5.9, 7.1, 7.8], "RPBE": [0.02, 0.74, 4.8, 6.1, 7.0], "bonds_at_the_saddle": "Ir–C 2.59 Å", "log10_prefactor": 12.6}, {"step": "Ir(CO)* → Ir* + CO*", "rev-vdW-DF2": [0.16, 0.66, 5.6, 6.8, 7.7], "r²SCAN+rVV10": [0.14, 0.62, 6.0, 7.2, 8.0], "optB88-vdW": [0.18, 0.73, 4.9, 6.2, 7.2], "RPBE": [0.21, 0.85, 3.6, 5.1, 6.2], "bonds_at_the_saddle": "Ir–C 2.38 Å", "log10_prefactor": 12.6}, {"step": "CO* → CO(g)", "times": "2", "rev-vdW-DF2": [2.19, 2.19, -6.7, -2.8, -0.1], "r²SCAN+rVV10": [2.42, 2.42, -9.0, -4.7, -1.7], "optB88-vdW": [2.11, 2.11, -5.8, -2.0, 0.6], "RPBE": [1.85, 1.85, -3.1, 0.2, 2.5], "log10_prefactor": 16.5}, {"step": "2 H* → H2*, with no saddle by assumption", "times": "1/2", "note": "Many starts of H2* fell apart as they relaxed on the learned potential PET-MAD, so the simulation lets it split and rejoin with no saddle, beside any path that has one. DFT didn't test that.", "reaction_energy_eV": {"rev-vdW-DF2": 1.2, "r²SCAN+rVV10": 1.43, "optB88-vdW": 1.09, "RPBE": 1.04}}, {"step": "H2* → H2(g)", "times": "1/2", "rev-vdW-DF2": [0.04, 0.04, 11.7, 11.6, 11.5], "r²SCAN+rVV10": [0.04, 0.04, 11.7, 11.6, 11.5], "optB88-vdW": [0.06, 0.06, 11.5, 11.5, 11.4], "RPBE": [-0.01, 0.0, 12.2, 12.0, 11.9], "log10_prefactor": 11.9}, {"step": "Ir* → Ir(s)", "reaction_energy_eV": {"rev-vdW-DF2": -1.71, "r²SCAN+rVV10": -1.82, "optB88-vdW": -1.55, "RPBE": -1.53}}]}]}, "competing_reactions": {"fastest_steps_of_each_reactant_and_ligand": {"Ir(Me-amd)(CO)2*": [{"step": "Ir(Me-amd)(CO)2* → Ir(CO)2* + Me-amd*", "rev-vdW-DF2": [-0.37, 0.19, 10.6, 10.9, 11.2], "r²SCAN+rVV10": [-0.43, 0.18, 10.8, 11.1, 11.3], "optB88-vdW": [-0.33, 0.25, 9.9, 10.4, 10.7], "RPBE": [-0.66, 0.18, 10.7, 11.0, 11.3], "bonds_at_the_saddle": "Ir–N 2.62 Å", "log10_prefactor": 12.6}, {"step": "Ir(Me-amd)(CO)2* → Ir(Me-amd)(CO)* + CO*", "rev-vdW-DF2": [-0.78, 0.4, 9.9, 10.6, 11.1], "r²SCAN+rVV10": [-0.95, 0.37, 10.2, 10.9, 11.3], "optB88-vdW": [-0.71, 0.44, 9.5, 10.2, 10.8], "RPBE": [-0.84, 0.01, 13.0, 13.1, 13.1], "bonds_at_the_saddle": "Ir–C 2.87 Å", "log10_prefactor": 14.1}, {"step": "Ir(Me-amd)(CO)2* → Ir(CH3NC(CH3)NCH2)(CO)2* + H*", "values": "as above"}, {"step": "Ir(Me-amd)(CO)2* → Ir(Me-amd)(CO)2(g)", "rev-vdW-DF2": [3.05, 3.05, -10.7, -5.2, -1.3], "r²SCAN+rVV10": [3.48, 3.48, -15.3, -9.0, -4.6], "optB88-vdW": [3.04, 3.04, -10.6, -5.1, -1.3], "RPBE": [0.93, 0.93, 11.9, 13.1, 13.1], "log10_prefactor": 21.6}], "AlH(CH3)2*": [{"step": "AlH(CH3)2* → Al(CH3)2* + H*, with no saddle by assumption", "note": "Many starts of AlH(CH3)2* fell apart as they relaxed on the learned potential PET-MAD, so the simulation lets it split and rejoin with no saddle, beside any path that has one. DFT didn't test that.", "reaction_energy_eV": {"rev-vdW-DF2": -0.04, "r²SCAN+rVV10": -0.11, "optB88-vdW": 0.06, "RPBE": 0.06}}, {"step": "AlH(CH3)2* → Al(CH3)2* + H*", "rev-vdW-DF2": [-0.04, 0.31, 10.5, 11.0, 11.4], "r²SCAN+rVV10": [-0.11, 0.34, 10.2, 10.7, 11.1], "optB88-vdW": [0.06, 0.33, 10.3, 10.8, 11.2], "RPBE": [0.06, 0.31, 10.4, 11.0, 11.3], "bonds_at_the_saddle": "Al–H 3.62 Å", "log10_prefactor": 13.7}, {"step": "AlH(CH3)2* → AlH(CH3)* + CH3*", "rev-vdW-DF2": [-0.35, 0.36, 8.0, 8.6, 9.1], "r²SCAN+rVV10": [-0.43, 0.28, 8.9, 9.4, 9.7], "optB88-vdW": [-0.26, 0.42, 7.4, 8.1, 8.7], "RPBE": [-0.32, 0.5, 6.5, 7.4, 8.1], "bonds_at_the_saddle": "Al–C 2.71 Å", "log10_prefactor": 11.8}, {"step": "AlH(CH3)2* → AlH(CH3)2(g)", "rev-vdW-DF2": [2.85, 2.85, -12.7, -7.6, -4.0], "r²SCAN+rVV10": [3.22, 3.22, -16.6, -10.8, -6.8], "optB88-vdW": [2.78, 2.78, -11.9, -6.9, -3.4], "RPBE": [2.13, 2.13, -5.0, -1.2, 1.4], "log10_prefactor": 17.5}], "Me-amd*": [{"step": "Me-amd* → CH3NC(CH3)NCH2* + H*", "rev-vdW-DF2": [-0.42, 0.67, 7.1, 8.1, 8.8], "r²SCAN+rVV10": [-0.45, 0.64, 7.3, 8.3, 9.0], "optB88-vdW": [-0.41, 0.69, 6.8, 7.9, 8.6], "RPBE": [-0.24, 0.83, 5.4, 6.7, 7.6], "bonds_at_the_saddle": "C–H 1.40 Å", "log10_prefactor": 14.0}], "CO*": [{"step": "CO* → CO(g)", "values": "as above"}, {"step": "CO* → C* + O*", "rev-vdW-DF2": [1.5, 2.81, -17.1, -12.0, -8.4], "r²SCAN+rVV10": [1.54, 3.0, -19.1, -13.7, -9.8], "optB88-vdW": [1.4, 2.82, -17.2, -12.1, -8.5], "RPBE": [2.09, 3.19, -21.1, -15.4, -11.3], "bonds_at_the_saddle": "C–O 1.79 Å", "log10_prefactor": 12.7}], "CH3*": [{"step": "CH3* → CH2* + H*", "rev-vdW-DF2": [-0.05, 0.48, 8.1, 8.8, 9.3], "r²SCAN+rVV10": [-0.17, 0.39, 9.1, 9.6, 10.0], "optB88-vdW": [0.07, 0.62, 6.6, 7.6, 8.2], "RPBE": [0.08, 0.59, 7.0, 7.8, 8.5], "bonds_at_the_saddle": "C–H 1.55 Å", "log10_prefactor": 13.0}, {"step": "CH3* → CH3(g)", "rev-vdW-DF2": [2.04, 2.04, -4.9, -1.3, 1.1], "r²SCAN+rVV10": [1.93, 1.93, -3.6, -0.3, 2.0], "optB88-vdW": [1.99, 1.99, -4.3, -0.9, 1.5], "RPBE": [1.58, 1.58, 0.1, 2.8, 4.6], "log10_prefactor": 16.6}]}, "the_precursor_alone": {"about": "One dose and purge of the precursor on the clean face at 400 °C, in rev-vdW-DF2's simulation.", "gases_given_off_less_taken_up_per_nm2": {"CO(g)": 6500, "Ir(Me-amd)(CO)2(g)": -3200, "CH3NC(CH3)NCH2(g)": 3200, "H2(g)": 1700, "HCN(g)": 94, "C2H2(g)": 42, "HMe-amd(g)": 0.3}, "left_on_each_nm2": {"C2*": 5.1, "Al(Me-amd)*": 2.6, "CN*": 0.82, "Ir*": 0.068}, "one_of_its_routes": "Ir(Me-amd)(CO)2(g) → Ir(s) + CH3NC(CH3)NCH2(g) + 2 CO(g) + 1/2 H2(g)", "steps": [{"step": "Ir(Me-amd)(CO)2(g) → Ir(Me-amd)(CO)2*", "values": "as above"}, {"step": "Ir(Me-amd)(CO)2* → Ir(Me-amd)(CO)* + CO*", "values": "as above"}, {"step": "Ir(Me-amd)(CO)* → Ir(CO)* + Me-amd*", "rev-vdW-DF2": [0.44, 0.5, 7.7, 8.6, 9.2], "r²SCAN+rVV10": [0.51, 0.55, 7.2, 8.2, 8.9], "optB88-vdW": [0.42, 0.47, 8.0, 8.9, 9.5], "RPBE": [0.2, 0.45, 8.1, 9.0, 9.6], "bonds_at_the_saddle": "Ir–N 2.89 Å", "log10_prefactor": 13.0}, {"step": "Me-amd* → CH3NC(CH3)NCH2* + H*", "values": "as above"}, {"step": "CH3NC(CH3)NCH2* → CH3NC(CH3)NCH2(g)", "values": "as above"}, {"step": "Ir(CO)* → Ir* + CO*", "values": "as above"}, {"step": "CO* → CO(g)", "times": "2", "values": "as above"}, {"step": "2 H* → H2*, with no saddle by assumption", "times": "1/2", "values": "as above"}, {"step": "H2* → H2(g)", "times": "1/2", "values": "as above"}, {"step": "Ir* → Ir(s)", "values": "as above"}]}, "by_thermodynamics": {"about": "Each reactant's most favourable overall reaction by itself or with the film, whatever its rate, among the calculated solids and this network's gases, by rev-vdW-DF2's free energy at 300 °C.", "Ir(Me-amd)(CO)2": {"reaction": "10/3 IrAl(s) + Ir(Me-amd)(CO)2(g) → 2/3 Al2O3(s) + 2 AlN(s) + 13/3 Ir(s) + 15/4 C(s) + 9/4 CH4(g)", "electronic energy, and free energy at 200, 300 and 400 °C with each gas at 1 bar, in eV": {"rev-vdW-DF2": [-9.59, -9.57, -9.53, -9.49], "r²SCAN+rVV10": [-10.18, -10.16, -10.12, -10.07], "optB88-vdW": [-10.24, -10.21, -10.17, -10.13], "RPBE": [-6.48, -6.45, -6.41, -6.37]}, "agreement": "The functionals agree on the sign at 300 °C, where they differ by up to 3.76 eV, or 42% of its mean size."}, "AlH(CH3)2": {"reaction": "1/2 IrAl(s) + AlH(CH3)2(g) → 1/2 IrAl3(s) + 1/4 C(s) + 7/4 CH4(g)", "electronic energy, and free energy at 200, 300 and 400 °C with each gas at 1 bar, in eV": {"rev-vdW-DF2": [-1.92, -1.93, -1.95, -1.97], "r²SCAN+rVV10": [-2.09, -2.1, -2.12, -2.14], "optB88-vdW": [-1.79, -1.79, -1.82, -1.84], "RPBE": [-1.88, -1.88, -1.91, -1.93]}, "agreement": "The functionals agree on the sign at 300 °C, where they differ by up to 0.30 eV, or 15% of its mean size."}}, "decomposition_in_the_gas": {"method": "Single points in Gaussian bases in our DFT code, on PBE0-D3(BJ) structures, for the single steps that a search with the learned potential OrbMol-v2 found likeliest. Saddles have transition-state theory's rates, and bonds that break without one a ceiling, from rejoining at every collision. The rates are for 10 Pa of the vapour in 100 Pa of N2, and are forward ones alone, so less is lost where the products rejoin. Surfaces, chains and routes of several steps aren't counted, and can be far faster. Against 5 measured rates of silanes' and aluminium alkyls' eliminations at high pressure, the rates were off by a mean factor of 18.1 in ωB97M-V, 19.8 in PBE0-D3(BJ) and 86.0 in r²SCAN-D4. As free-energy barriers, in ωB97M-V, 8 differences between them of over 0.2 eV (0.68 on average) were 29% off, and 100% had the right sign. So ωB97M-V missed our pass mark (tenfold, with differences under 50% off and 85% right in sign). No transition metal's rate was checked, nor the slowing at low pressure. These rates aren't in the simulation.", "Ir(Me-amd)(CO)2": {"fastest_at_400_°C": "Ir(Me-amd)(CO)2 → Ir(Me-amd)(CO) + CO", "log10 of a ceiling on the calculated channels' forward rate per second at 200, 300 and 400 °C": {"ωB97M-V": [-10.6, -5.5, -1.9], "PBE0-D3(BJ)": [-13.8, -8.2, -4.2], "r²SCAN-D4": [-14.9, -9.1, -5.0], "ωB97M(2)": [-12.5, -7.1, -3.3], "CCSD(T)": [-11.4, -6.2, -2.5]}}, "AlH(CH3)2": {"fastest_at_400_°C": "AlH(CH3)2 → AlH(CH3) + CH3", "log10 of a ceiling on the calculated channels' forward rate per second at 200, 300 and 400 °C": {"ωB97M-V": [-20.9, -14.0, -9.5], "PBE0-D3(BJ)": [-19.9, -12.5, -7.8], "r²SCAN-D4": [-18.8, -11.5, -6.9], "ωB97M(2)": [-21.1, -13.9, -9.3], "CCSD(T)": [-20.2, -13.2, -8.7]}, "notes_on_the_results": {"doubts": ["The splitting of Al2H2(CH3)4 or Al3H3(CH3)6 isn't counted as decomposition. In ωB97M-V, under 0.1% of the formula units in 10 Pa are single AlH(CH3)2 at 100 °C, and 99.9% at 400 °C. The total lacks their reactions with each other, and the oligomers' own channels."]}}}}, "simulated_growth": {"about": "Simulated every 25 °C. Growth is the metal's atoms a nm² in the last cycle, and counts from 0.15. It's unlimited, as in chemical vapour deposition, if it's over 30 or if a dose of the precursor by itself still deposits over a quarter as much after 200 to 1,900 s of it, on the shared steps, which lack any traps or routes that this cycle's add. That deposit may then still be changing, by tenfold or more. What one reactant deposits otherwise is named at about that share, and etching is a net loss of the metal. Such rates assume an endless supply of gas. Self-limited growth needn't be saturated, since the cycle may clear the residues that stop a reactant by itself. A window is where growth is self-limited, the metal's share of the deposit is within 9 at.% of the film's, the precursor doesn't go on depositing with its residues, and no foreign solid is named. One is named only if it's favoured at the end of every dose (in unlimited growth, of the precursor's), among the elements and the incomplete set of compounds, nearly all binary, that were calculated. The face also has to hold over one atom a nm² of each of its foreign elements, even if only in whole ligands, so a solid may be favoured within a window too. Of several, the one that gains most for each of its atoms is named, though another may be more stable. All four functionals put every checked deposition from a halide, a carbonyl or RuO4 too far uphill, by about half of its enthalpy's mean size, so a lack of growth, or etching, may be false even where they agree.", "doubt": "Any metal from the precursor by itself grows at this compound face's rates, though it would soon cover the face, so such growth may be false. As the precursor lands, a ligand already lets go of much of its hold on the metal, so its binding includes that, and its first barriers aren't those of the whole molecule. Whether a search finds such a form is partly chance, and can make similar precursors' binding differ by over 2 eV. The precursor's carbon has no sink in the model's main runs, so any that stays shuts the face, and limits the growth by assumption. A lack of deposition by the precursor alone, or a window's upper end, is therefore no sign that it's stable. In the other limit, if its carbon can also become graphite with no barrier, which may be too easy, the precursor alone first goes on depositing at 125 °C in rev-vdW-DF2. Only bare C atoms and chains become graphite, so any other fragments can jam the face, and delay that by over 100 K.", "rev-vdW-DF2": {"outcomes": {"50 to 75 °C": "no growth of IrAl", "100 °C": "no growth of IrAl, with solid C favoured", "125 to 400 °C": "unlimited growth, off the film's composition, with solid C favoured", "425 °C": "unlimited growth, with solid C favoured; the co-reactant by itself, from the clean face, goes on depositing its own metal", "450 to 650 °C": "the cycles deposit an excess of the co-reactant's metal, with solid C favoured; the co-reactant by itself, from the clean face, goes on depositing its own metal"}, "°C": [100, 150, 200, 250, 300, 350, 400], "Ir in a cycle": [0.088, 2.1, 12, 140, 930, 2400, 2900], "Al in a cycle": [0, 0, 0, 0.13, 2.6, 22, 160], "Ir from the precursor alone, with no sink for its carbon": [0.029, 1.5, 12, 130, 890, 2400, 3200], "Ir from the precursor alone, if its residues can form solids, and its carbon graphite, with no barrier": [0.029, 1.7, 14, 160, 1200, 4400, 10000], "atoms from AlH(CH3)2 alone, in one dose after a long exposure of the clean face": [0, 0, 0, 0.085, 1.9, 18, 150], "still_changing_in_the_last_cycle": "150 to 175 °C", "C left in broken ligands by its first dose": [0.24, 0.43, 1.4, 8.2, 8.8, 9.5, 11], "at_100_°C_where_the_cycles_give_no_growth": {"left_on_each_nm2": {"Al(CH3)*": 7.8, "Ir(CO)2*": 3.5, "H*": 2.6, "CO*": 0.21}, "most_limiting_step": "Ir(CO)* → Ir* + CO*, in the dose and purge of AlH(CH3)2. Its barrier on the bare face is 0.66 eV. Made ten times faster both ways, it raises the growth a few cycles later from 0.088 to 0.26, the most of 9 tried that pile up no residue. Over the last 20 of 200 more cycles the mean growth is 0.25 with that haste, and 0.087 without. It makes a bare adatom, which real growth may not need."}}, "r²SCAN+rVV10": {"outcomes": {"50 to 100 °C": "no growth of IrAl", "125 °C": "no growth of IrAl, with solid C favoured", "150 to 575 °C": "unlimited growth, off the film's composition, with solid C favoured", "600 °C": "unlimited growth, off the film's composition, with solid C favoured; the co-reactant by itself, from the clean face, goes on depositing its own metal", "625 to 650 °C": "the cycles deposit an excess of the co-reactant's metal, with solid C favoured; the co-reactant by itself, from the clean face, goes on depositing its own metal"}, "°C": [100, 150, 200, 250, 300, 350, 400], "Ir in a cycle": [0.011, 0.52, 3.0, 34, 280, 1400, 3300], "Al in a cycle": [0, 0, 0, 0, 0.02, 0.32, 7.3], "Ir from the precursor alone, with no sink for its carbon": [0.0056, 0.3, 2.4, 32, 270, 1300, 3400], "Ir from the precursor alone, if its residues can form solids, and its carbon graphite, with no barrier": [0.0056, 0.37, 2.5, 41, 350, 1900, 6300], "atoms from AlH(CH3)2 alone, in one dose after a long exposure of the clean face": [0, 0, 0, 0, 0, 0.17, 2.2], "still_changing_in_the_last_cycle": "150 to 175 °C", "C left in broken ligands by its first dose": [1.5, 1.1, 2.3, 8.7, 8.5, 8.5, 9.4], "at_125_°C_where_the_cycles_give_no_growth": {"left_on_each_nm2": {"H*": 12, "Al(CH3)*": 6.8, "Ir(CO)2*": 2.4, "CO*": 1.2}, "most_limiting_step": "CO* → CO(g), in the dose and purge of Ir(Me-amd)(CO)2. Its barrier on the bare face is 2.42 eV. Made ten times faster both ways, it raises the growth a few cycles later from 0.12 to 0.41, the most of 9 tried that pile up no residue. Over the last 20 of 200 more cycles the mean growth is 0.22 with that haste, and 0.1 without."}}, "optB88-vdW": {"outcomes": {"50 °C": "no growth of IrAl", "75 to 100 °C": "no growth of IrAl, with solid C favoured", "125 to 325 °C": "unlimited growth, off the film's composition, with solid C favoured", "350 to 650 °C": "the cycles deposit an excess of the co-reactant's metal, with solid C favoured; the co-reactant by itself, from the clean face, goes on depositing its own metal"}, "°C": [100, 150, 200, 250, 300, 350, 400], "Ir in a cycle": [0.07, 2.8, 12, 88, 150, 0, 0], "Al in a cycle": [0, 0, 0, 0.069, 1.6, 11, 90], "Ir from the precursor alone, with no sink for its carbon": [0.024, 1.5, 10, 86, 160, 140, 120], "Ir from the precursor alone, if its residues can form solids, and its carbon graphite, with no barrier": [0.024, 1.6, 14, 150, 580, 1400, 3300], "atoms from AlH(CH3)2 alone, in one dose after a long exposure of the clean face": [0, 0, 0, 0, 1.1, 11, 90], "still_changing_in_the_last_cycle": "150 to 200 °C", "C left in broken ligands by its first dose": [0.3, 0.036, 0.31, 6.1, 9.7, 10, 11], "at_100_°C_where_the_cycles_give_no_growth": {"left_on_each_nm2": {"Al(CH3)*": 7.8, "Ir(CO)2*": 3.6, "H*": 0.57, "CO*": 0.1}, "most_limiting_step": "Ir(CO)* → Ir* + CO*, in the dose and purge of AlH(CH3)2. Its barrier on the bare face is 0.73 eV. Made ten times faster both ways, it raises the growth a few cycles later from 0.07 to 0.23, the most of 9 tried that pile up no residue. Over the last 20 of 200 more cycles the mean growth is 0.22 with that haste, and 0.069 without. It makes a bare adatom, which real growth may not need."}}, "RPBE": {"outcomes": {"50 to 125 °C": "no growth of IrAl, with solid C favoured", "150 to 325 °C": "unlimited growth, off the film's composition, with solid C favoured", "350 °C": "no growth of IrAl, with solid C favoured", "375 °C": "no growth of IrAl, with solid C favoured; the co-reactant by itself, from the clean face, goes on depositing its own metal", "400 to 650 °C": "the cycles deposit an excess of the co-reactant's metal, with solid C favoured; the co-reactant by itself, from the clean face, goes on depositing its own metal"}, "°C": [100, 150, 200, 250, 300, 350, 400], "Ir in a cycle": [0.013, 0.39, 3.7, 18, 55, 0, 0], "Al in a cycle": [0, 0, 0, 0, 0, 0.089, 1.2], "Ir from the precursor alone, with no sink for its carbon": [0.02, 0.27, 3.4, 19, 63, 170, 420], "Ir from the precursor alone, if its residues can form solids, and its carbon graphite, with no barrier": [0.02, 0.27, 3.4, 19, 63, 170, 430], "atoms from AlH(CH3)2 alone, in one dose after a long exposure of the clean face": [0, 0, 0, 0, 0, 0.061, 0.84], "still_changing_in_the_last_cycle": "375 °C", "earlier_cycles_that_did_grow_where_the_last_doesn't,_if_ten_or_more": {"350 °C": 46, "375 °C": 10}, "C left in broken ligands by its first dose": [0, 0, 0, 0, 0, 0, 0], "at_125_°C_where_the_cycles_give_no_growth": {"left_on_each_nm2": {"Al(CH3)*": 6.8, "CO*": 3.9, "Ir(CO)2*": 0.085, "C2H2*": 0.067}, "most_limiting_step": "CO* → CO(g), in the dose and purge of AlH(CH3)2. Its barrier on the bare face is 1.85 eV. Made ten times faster both ways, it raises the growth a few cycles later from 0.11 to 0.32, the most of 10 tried that pile up no residue. Over the last 20 of 200 more cycles the mean growth is 0.32 with that haste, and 0.11 without."}}, "rev-vdW-DF2, if every adsorbate crowds every other": {"50 to 200 °C": "no growth of IrAl", "225 to 250 °C": "no growth of IrAl, with solid C favoured", "275 °C": "no growth of IrAl, with solid C favoured; the co-reactant by itself, from the clean face, goes on depositing its own metal", "300 to 350 °C": "the cycles deposit an excess of the co-reactant's metal, with solid C favoured; the co-reactant by itself, from the clean face, goes on depositing its own metal", "375 °C": "unlimited growth, off the film's composition, with solid C favoured", "400 to 500 °C": "the cycles deposit an excess of the co-reactant's metal, with solid C favoured; the co-reactant by itself, from the clean face, goes on depositing its own metal", "525 to 625 °C": "the cycles deposit an excess of the co-reactant's metal; the co-reactant by itself, from the clean face, goes on depositing its own metal", "650 °C": "the cycles deposit an excess of the co-reactant's metal, with solid C favoured; the co-reactant by itself, from the clean face, goes on depositing its own metal"}}, "one_simulated_cycle": {"about": "Cycle 100 of rev-vdW-DF2's simulation at 125 °C, on each nm². Only the largest amounts are given.", "doses": [{"dose": "Ir(Me-amd)(CO)2", "gases_given_off_less_taken_up": {"CO(g)": 1.3, "Ir(Me-amd)(CO)2(g)": -0.74, "CH3NC(CH3)NCH2(g)": 0.74, "H2(g)": 0.14}, "left_after_its_purge": {"Al(CH3)*": 7.8, "Ir(CO)2*": 3.2, "H*": 2.5, "CO*": 0.43, "CN*": 0.19, "C2*": 0.16}, "change_in_solids": {"Ir(s)": 0.27}}, {"dose": "AlH(CH3)2", "gases_given_off_less_taken_up": {"H2(g)": 0.23, "CO(g)": 0.18}, "left_after_its_purge": {"Al(CH3)*": 7.8, "Ir(CO)2*": 2.7, "H*": 2.1, "CO*": 1.2, "CN*": 0.23, "C2*": 0.21}, "change_in_solids": {"Ir(s)": 0.47}}]}, "simulated_window_up_to_400_°C": {"rev-vdW-DF2": "none", "r²SCAN+rVV10": "none", "optB88-vdW": "none", "RPBE": "none", "agreement": "No functional has one.", "rev-vdW-DF2, if every adsorbate crowds every other": "none"}}